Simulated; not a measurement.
{"formula": "TaFe2Ni", "space_group": "P4/mmm", "property": "electric field gradients and quadrupole couplings", "method": {"name": "r²SCAN", "program": "our DFT code", "known_error": "In our tests on 74 crystals, none a known magnet or with a U, 83 quadrupole couplings lay typically 10% from the measured ones, but small ones can be far off, and in four salts with nearly degenerate d orbitals Fe's Mössbauer splittings were mostly 1.6 to 3 times too large."}, "notes": ["The gradients are for atoms at rest. Vzz is the tensor's principal value of largest size. A coupling is the size of eQVzz/h, for the isotope's tabulated quadrupole moment Q (Stone, IAEA, INDC(NDS)-0833, 2021).", "Spin–orbit coupling is left out, which can move the gradients at and beside Ta. In our tests it moved some heavy elements' by next to nothing, and Bi's in Bi₂Se₃ by over half.", "The gradient at Ni is less sure than the known error says. In our repeats of gradients over 0.3 × 10²¹ V/m² that passed our other checks, our DFT code's and VASP's sizes differed by over a quarter at 17 of 48 sites of Ni and 12 of 44 of Ir, against 4% of all others.", "The gradients are those of the magnetic state, whose order, uneven filling of the orbitals or slight distortion can give a site a gradient or an asymmetry that the structure's symmetry forbids. Where it makes a site's atoms differ, the largest is given. An NQR line leaves out the hyperfine field of that order, which would split it.", "The remaining notes are on the crystal's structure and ground state.", "r²SCAN puts the magnetic metals Cr, Fe and Co too low in energy beside many of their compounds, so one that has been made can seem unstable, most of all where that element is among its competing phases.", "r²SCAN can give a metal moments that are too large, or that the real one lacks, and can choose the wrong order."], "caution": "Some of these results are doubtful; see the notes after them.", "values": {"sites": {"Ta": {"Vzz_1e21_V_per_m2": -1.2, "asymmetry": 0.0, "isotope": "181Ta", "quadrupole_coupling_size_MHz": 92.1, "highest_NQR_line_MHz": 19.7}, "Fe": {"Vzz_1e21_V_per_m2": -2.73, "asymmetry": 0.56}, "Ni": {"Vzz_1e21_V_per_m2": -1.6, "asymmetry": 0.0, "Vzz_axis": "along c", "isotope": "61Ni", "quadrupole_coupling_size_MHz": 6.25, "highest_NQR_line_MHz": 3.12}}}, "structure": {"cell": {"a": 3.647, "c": 3.743}, "sites": [["Ta", "1a", 0, 0, 0], ["Fe", "2e", 0, 0.5, 0.5], ["Ni", "1c", 0.5, 0.5, 0]], "relaxed_in": "r²SCAN", "starting_structure": "a calculated one from the Alexandria database"}, "ground_state": {"method": "r²SCAN", "program": "our DFT code", "energy_above_hull_meV_per_atom": 122, "magnetic_order": "ferromagnetic"}, "notes_on_the_results": {"notes": ["By Löwdin's projections, Ni's d orbitals hold 8.81 electrons, and dxy + dx²−y² − (dxz + dyz)/2 − dz² is −0.03, with z along the axis of Vzz. These counts move charge from anions to cations, so they compare only between sites with like neighbours, and to about 0.03 electron. A positive imbalance makes Vzz more positive, but uneven p orbitals, which aren't counted, often outweigh it.", "At Ta and Fe, a coarser mesh of k-points may change the gradient by up to a quarter, or by 0.04 × 10²¹ V/m² where it is small."]}, "run_times": {"this_property": ["Our DFT code, r²SCAN single point with electric field gradients, 2 runs (4 atoms, spin-polarised): 43 s (7,680 k-points) and 83 s (20,280 k-points) on 16 vCPUs (AMD EPYC).", "Our DFT code, r²SCAN single point (4 atoms, 4,056 k-points, spin-polarised): 93 s on 4 vCPUs (AMD EPYC).", "Together these used 40 vCPU-minutes."]}}